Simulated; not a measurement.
{"formula": "Nb2O5", "space_group": "C2", "property": "elastic stiffness", "method": {"name": "r²SCAN, from the stresses under small strains with the atoms relaxed, at 0 K", "program": "dft", "known_error": "In our tests of r²SCAN on semiconductors and insulators without moments, the bulk modulus was typically 6% from the measured one (167 crystals), and the shear modulus 4%, mostly too high (57)."}, "notes": ["The remaining notes are on the crystal's structure and ground state.", "The gap in r²SCAN is typically 20 to 30% too narrow, by our tests."], "caution": "Some of these results are doubtful; see the notes after them.", "structure": {"cell": {"a": 6.089, "b": 5.152, "c": 5.763, "beta": 118.44}, "sites": [["Nb", "4c", 0.1908, 0, 0.7944], ["O", "2a", 0, 0.2421, 0], ["O", "4c", 0.0765, 0.6739, 0.8529], ["O", "4c", 0.1758, 0.0224, 0.4633]], "relaxed_in": "r²SCAN", "starting_structure": "a calculated one from the Materials Project"}, "values": {"bulk_modulus_GPa": null, "shear_modulus_GPa": null, "young_modulus_GPa": null, "poisson_ratio": null, "elastically_stable": null, "elastic_constants_GPa": null, "density_g_per_cm3": 5.55}, "measured": ["Measured on Nb2O5 (phase not stated): density 4.47 g/cm³.", "Measured on Nb2O5 (phase not stated): density 4.47 g/cm³ (theoretical (fully dense))."], "ground_state": {"method": "r²SCAN", "program": "dft", "energy_above_hull_meV_per_atom": 354, "magnetic_order": "none"}, "notes_on_the_results": {"notes": ["A strain of about 1% moves atoms by up to 1.05 Å, and that cell ends about 97 meV per atom below the relaxed crystal. So the crystal is unstable, or only a small barrier keeps it from a lower structure, and there are no reliable elastic constants. Atoms of the site O1, counting that element's sites in the structure's order, move furthest, one of them roughly along [011], under the strain ε₅ = +1.5%, ε₆ = −1.5% (x along a and y in the plane of a and b).", "A linear fit to the stresses all the same gives, in GPa, C₁₁ = 115, C₁₂ = −149, C₁₃ = 92.6, C₂₂ = −342, C₂₃ = 115, C₃₃ = 411, C₄₄ = 470, C₅₅ = 53.6, C₆₆ = −727, C₁₅ = 32.7, C₂₅ = −9.8, C₃₅ = 82.0, C₄₆ = −218 (atoms relaxed under strains of about 1%, x along a and y in the plane of a and b). By those the crystal would be mechanically unstable. These numbers may be far off, and don't count as results.", "That fit includes the lower structure's stress, so its numbers aren't this crystal's.", "The remaining notes are on the crystal's structure and ground state.", "The crystal lies 354 meV per atom above another structure of this formula, a measured one (COD 1528678) in space group C2/c."]}, "run_times": {"this_property": ["r²SCAN relaxation in a fixed cell for the elastic constants, 4 runs (7 atoms, 240 k-points): from 15 s to 22 s (both of those: 6 steps) on 4 vCPUs (AMD EPYC), summing to 78 s.", "r²SCAN relaxation in a fixed cell for the elastic constants, 4 runs (7 atoms, 240 k-points): from 15 s (8 steps) to 23 s (12 steps) on 16 vCPUs (AMD EPYC), summing to 76 s.", "Together these used 25 vCPU-minutes."]}}